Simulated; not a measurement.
{"formula": "La11Mn3C18", "space_group": "R-3", "property": "surface energy and band edges", "of": {"face": "(0 1 -1 2)", "termination": "LaC (out of La2C3), with LaC at 0.56 Å, C at 0.70 Å, LaC2 (out of La2C3) at 1.03 Å and C at 1.32 Å beneath it as cut"}, "method": {"name": "r²SCAN on a slab, with HSE06 for the band edges that are marked so", "program": "dft", "known_error": "In our tests on ten faces, ionisation energies were on average 0.4 eV off in HSE06 and 0.8 in r²SCAN, and up to 1.1 and 1.7 too low (MgO), and seven faces' affinities 0.3 and 0.4 eV off on average, and up to 0.9 and 1.2; the surface energy is untested."}, "notes": ["The slab has no spin, so any moment that Mn would take up at the face is left out.", "The band edges are the crystal's own, and leave out the face's states in the gap.", "The cut isn't flat, but goes round some atoms.", "The cut breaks 23.0 La–C (2.61 to 2.93 Å) bonds per nm², besides 6.4 La–La (3.36 to 3.81 Å) and 3.8 La–Mn (3.49 to 3.54 Å) contacts, for the two new faces together.", "The slab is bare and stoichiometric. A learned potential (PET-OMat) chose its cut and starting positions, from which r²SCAN relaxed it, with its middle held. A reconstruction may have been missed.", "The remaining notes are on the crystal's structure and ground state.", "In an intermetallic compound, boride, carbide or silicide of a transition metal, the gap in r²SCAN can be too wide as well as too narrow."], "caution": "Some of these results are doubtful; see the notes after them.", "values": {"surface_energy_J_per_m2": 1.43, "ionisation_energy_eV": 2.68, "electron_affinity_eV": 2.19, "ionisation_energy_hse06_eV": 2.77, "electron_affinity_hse06_eV": 2.0, "gap_at_face_eV": 0.14, "filled_surface_states_above_valence_top_eV": 0.17, "empty_surface_states_below_conduction_bottom_eV": 0.18, "tensile_surface_stress_averaged_over_directions_N_per_m": 0.2, "outer_atoms_move_out_from_slab_middle_A": {"La": -0.3, "C": -0.17}}, "structure": {"cell": {"a": 15.227, "c": 15.966}, "sites": [["La", "6c", 0, 0, 0.1348], ["La", "6c", 0, 0, 0.3615], ["La", "18f", 0.0843, 0.2417, 0.419], ["La", "18f", 0.0889, 0.5151, 0.7474], ["La", "18f", 0.0899, 0.2421, 0.7512], ["Mn", "18f", 0.0039, 0.3285, 0.2498], ["C", "18f", 0.0434, 0.2477, 0.5849], ["C", "18f", 0.0471, 0.2387, 0.2492], ["C", "18f", 0.0486, 0.2532, 0.9164], ["C", "18f", 0.0661, 0.1611, 0.2489], ["C", "18f", 0.0823, 0.1873, 0.9163], ["C", "18f", 0.0841, 0.1877, 0.5849]], "relaxed_in": "r²SCAN", "starting_structure": "a measured one from the Crystallography Open Database", "slab": {"atoms": 192, "thickness_A": 20.5, "surface_cell": {"a": 10.28, "b": 15.23, "gamma": 90.0}}}, "ground_state": {"method": "r²SCAN", "program": "dft", "energy_above_hull_meV_per_atom": 0, "magnetic_order": "none"}, "notes_on_the_results": {"notes": ["Another cut of this face, which the learned potential puts about as low or lower, wasn't calculated to the end or failed a check."]}, "run_times": {"this_property": ["The learned potential PET-OMat, first guess at the structure, which DFT may not use (64 atoms): 9 s on 4 vCPUs (AMD EPYC).", "The learned potential PET-OMat, screening and relaxations of candidate slabs, 4 runs: from 4.6 min (at most 128 atoms, 1 face) to 26 min (at most 200 atoms, 7 faces) on 16 vCPUs, summing to 51 min.", "r²SCAN relaxation in a fixed cell, 12 runs (cell with vacuum): from 2.6 min (128 atoms, 4 k-points, 8 steps) to 18 min (192 atoms, 12 k-points, 6 steps) on 16 vCPUs (Intel Xeon), summing to 88 min.", "r²SCAN single point, 16 runs: from 65 s (64 atoms, 30 k-points) to 15 min (192 atoms, 24 k-points, cell with vacuum) on 16 vCPUs (Intel Xeon), summing to 72 min.", "HSE06 single point with band energies (64 atoms, 2×2×2 k-mesh, bands at 2 k-points): 56 s on 32 vCPUs (AMD EPYC).", "r²SCAN single point with band energies, 4 runs: from 39 s (64 atoms, 3×3×3 k-mesh, bands at 1 k-point) to 24 min (192 atoms, 24 k-points, bands at 14 k-points, cell with vacuum) on 16 vCPUs (Intel Xeon), summing to 47 min.", "HSE06 single point, 4 runs (128 atoms, 4 k-points, cell with vacuum): 8.3 to 19 min each on 16 vCPUs (Intel Xeon), summing to 53 min.", "Together these used 83 vCPU-hours.", "These runs were for 5 cuts of its faces together."]}}